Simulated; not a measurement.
{"step": "SiHI3* → SiHI2* + I*", "face": "Cu(111)", "about": "Part of a network of reactions for the thermal atomic layer deposition of Cu on itself. The slab was cut from the crystal at rev-vdW-DF2's lattice (a = 3.608 Å), and is 6.2 Å thick, with its lowest 50% of atoms held. In rev-vdW-DF2's tests of this slab with Cl, CO and an adatom, a finer k-mesh than the energies' moved an energy of adsorption by up to 0.02 eV (1.4%), a wider cell (where the site was the same) by 0.03 eV (2.2%), and more held layers by 0.04 eV (3.0%), where the percentages are of those energies' mean size.", "method": "Plane-wave PAW DFT in our DFT code. rev-vdW-DF2 made the structures and vibrations, from starts that learned potentials proposed, and r²SCAN+rVV10, optB88-vdW and RPBE are single points on those structures. optB88-vdW is close kin to rev-vdW-DF2, so their agreement shows little, and RPBE has no dispersion, so it binds large fragments too weakly. A star marks what is adsorbed. Each fragment is alone in its cell on a clean face, where a film that grows is crowded and rough. Energies are electronic, with no zero-point energy unless they say so. The slab is Cu64, with its lowest 32 atoms held, in a cell of 0.90 nm² by 25 Å, with a dipole correction. Its k-mesh is 2×2 shifted for structures and 4×4 shifted for energies, which are extrapolated from a Gaussian smearing of 0.2 eV. Each energy had a search for lower electronic states. rev-vdW-DF2's also tested for a magnet, and the other methods have spin only where it found one. Wavenumbers are with the slab held still, so by the reduced mass the stretch of a bond to one of its atoms is too low, by up to about half where that atom is much the lighter. Reactants and products are each at their lowest found, and apart, from runs that aren't among those timed here. For a metal complex that any cycle doses, a whole silane, H2, O2, O3 and N2O, that is only among the forms in which it lands from the gas. Free molecules and solids were relaxed in rev-vdW-DF2 too, in cells and meshes of their own, and each method has one cutoff for them and the slab. Atoms count as bonded within 1.22 times the sum of their covalent radii plus 0.1 Å, and hollows of different stacking aren't told apart.", "search": "The learned potential PET-MAD began 18 scans and 40 guesses with the bonds half made, and refined the lowest, which it also tried at 24 other places. Another learned potential climbed from 32 copies of the lowest tops. DFT tried 1 of the lowest paths, and a lower one may exist. Moves between sites and conformers are taken to be faster than the step. One calculator jumped between all these structures, which is the likely cause of any warning on its trajectory's energy.", "known_errors": ["Against 15 barriers of small molecules on Ru, Rh, Ir and NiAl, derived from measurements (three are those of functionals that match molecular beams, one of them RPBE), the mean absolute error was 0.41 eV (46% of the mean size) in rev-vdW-DF2, 0.50 (55%) in r²SCAN+rVV10, 0.35 (39%) in optB88-vdW and 0.16 (18%) in RPBE. On average rev-vdW-DF2 put the 7 from the gas 0.56 eV (77%) too low, the 5 splittings on the surface 0.29 eV (31%) too low and the 3 recombinations 0.28 eV (22%) too high. In rev-vdW-DF2, 29 differences between them of over 0.2 eV (0.87 on average) were 58% off, and 86% had the right sign. So rev-vdW-DF2 missed our pass mark (0.2 eV and 25%, with differences under 50% off and 85% right in sign). RPBE met it. Trends between faces are barely tested. No measured case had a halogen, a precursor or a large ligand, or was on Mo or a silicide.", "A random 162 steps were searched again on PET-MAD alone, about three times as hard and from another seed. In rev-vdW-DF2 its top was over 0.1 eV lower (about 14% of a typical barrier) in 24, and that much higher in 11. Only 10 of the lower ones were converged saddles that lead to the products, and those were at most 0.5 eV lower.", "As a test of the program alone, VASP made r²SCAN+rVV10 single points on the same structures for 1099 steps of smaller fragments without spin. Its barriers differed from our DFT code's by a mean 0.004 eV (0.6% of their mean size), and by at most 0.03."], "outcome": "The top is a saddle that was converged on DFT's forces, with a negative curvature along its mode. DFT relaxations from its two sides gave the structures before and after it. Those could stop at 0.05 eV/Å, so either may be a shelf and no true minimum.", "top_above_the_reactants_eV": {"rev-vdW-DF2": 0.02, "r²SCAN+rVV10": 0.02, "optB88-vdW": 0.03, "RPBE": 0.09, "range": "0.07 eV, of values near zero (0.01 eV without RPBE)"}, "top_above_the_free_molecule_eV": {"rev-vdW-DF2": -0.85, "r²SCAN+rVV10": -1.13, "optB88-vdW": -0.89, "RPBE": 0.76, "range": "1.89 eV, 208% of their mean size (0.28 eV without RPBE)", "signs": "differ, but only by RPBE's"}, "rates": {"about": "By transition-state theory, at kT/h over the highest in free energy of the top and the two sides, with no tunnelling, diffusion or count of equivalent paths. Where two fragments meet, a constant is per site, and is to be multiplied by both coverages. The adsorbate's atoms vibrate harmonically on a rigid slab, with imaginary modes and those under 50 cm⁻¹ raised to that, which understates the entropy of what is loosely bound.", "°C": [200, 300, 400], "forward": {"rev-vdW-DF2_zero_point_change_to_the_top_eV": -0.03, "rev-vdW-DF2_prefactor_over_the_top_at_300_°C_per_s": "5.3e+12", "log10_rate_constant_per_s": {"rev-vdW-DF2": [12.8, 12.8, 12.8], "r²SCAN+rVV10": [12.8, 12.8, 12.8], "optB88-vdW": [12.6, 12.7, 12.7], "RPBE": [12.1, 12.2, 12.3], "range": [0.7, 0.6, 0.5], "range_without_RPBE": [0.2, 0.1, 0.1]}}, "from_the_gas": {"about": "Of an ideal gas that is trapped at every collision, and then either leaves or takes this step, on 15 sites a nm².", "collisions_per_site_and_s_at_10_Pa": [4000.0, 3600.0, 3300.0], "log10_chance_per_collision": {"rev-vdW-DF2": [0.0, 0.0, 0.0], "r²SCAN+rVV10": [0.0, 0.0, 0.0], "optB88-vdW": [0.0, 0.0, 0.0], "RPBE": [-12.3, -10.7, -9.6], "range": [12.3, 10.7, 9.6], "range_without_RPBE": [0.0, 0.0, 0.0]}}}, "in_rev-vdW-DF2": {"apart": {"SiHI3*": "I to 1 Cu (×3)", "I*": "I to 3 Cu"}, "along_the_path": {"before": {"eV_against_the_top_on_the_structures_mesh": -0.04, "parting_Si2–I5_Å": 2.53, "bonded": "I to 1 Cu (×3)"}, "top": {"eV_against_the_top_on_the_structures_mesh": 0.0, "parting_Si2–I5_Å": 2.72, "bonded": "I to 1 Cu (×2); I to 3 Cu"}, "after": {"eV_against_the_top_on_the_structures_mesh": -0.87, "parting_Si2–I5_Å": 5.88, "bonded": "I to 2 Cu (×2); H to 1 Cu; I to 3 Cu"}}, "at_the_top": {"bonds_to_the_slab_Å": {"I1–Cu(s)": [2.78], "I4–Cu(s)": [2.78], "I5–Cu(s)": [2.71, 2.94, 2.96]}, "own_bonds_Å": {"I1–Si2": 2.56, "Si2–H3": 1.52, "Si2–I4": 2.56, "Si2–I5": 2.72}, "bader_charge_e": -0.14, "bader_charges_e": {"I1": -0.3, "Si2": 1.28, "H3": -0.61, "I4": -0.3, "I5": -0.21}, "work_function_eV": {"clean": 5.02, "with_it": 4.21}, "d_band_centre_of_the_bonded_atoms_when_clean_eV": -2.44, "largest_move_of_a_slab_atom_Å": 0.06, "wavenumbers_cm-1": "104i 15 17 19 40 46 52 65 75 100 236 263 429 502 1990", "structure_Å": "I1 0.00 0.00 2.69; Si2 -0.07 2.39 3.62; H3 0.07 2.31 5.12; I4 2.02 3.54 2.70; I5 -2.20 3.60 2.43; Cu(s) 0.11 0.81 0.03; Cu(s) 1.40 3.04 0.03; Cu(s) -3.75 3.03 0.01; Cu(s) -2.45 5.27 0.00; Cu(s) -1.17 3.03 -0.01"}}, "notes": ["SiHI2* has no energy, as it relaxed to SiHI* + I*.", "SiHI3* is taken as it lands from the gas, with no full bond from its Si to the slab. A form with one may be much lower, and may be the one in which it lands on another face.", "In RPBE the reactant lies above the free molecule at this structure, so that method's rates here mean little."], "doubts": ["Some of these results are doubtful; see the notes after them."], "notes_on_the_results": {"doubts": ["On PET-MAD the molecule broke as it landed in 97 of 112 tries, so it probably also has a faster way to split than this one."]}, "run_times": ["a search for a fragment's poses with the learned potential PET-MAD (69 atoms): 973 s on 16 vCPUs (Intel Xeon).", "a search for a step's saddles with the learned potential PET-MAD (69 atoms): 1,477 s on 16 vCPUs (AMD EPYC).", "rev-vdW-DF2 search for a saddle and its ends in our DFT code, with the learned potential PET-MAD choosing the steps, 2 runs (69 atoms): 423 to 554 s each on 16 vCPUs (AMD EPYC).", "rev-vdW-DF2 relaxation of a slab in our DFT code (64 atoms): 33 s on 16 vCPUs (AMD EPYC).", "rev-vdW-DF2 single point on a slab in our DFT code, with a search for lower electronic states, 3 runs (64 to 69 atoms): 22 to 665 s each on 16 vCPUs (AMD EPYC, Intel Xeon).", "r²SCAN+rVV10 single point on a slab in our DFT code, with a search for lower electronic states, 2 runs (64 to 69 atoms): 210 to 242 s each on 16 vCPUs (AMD EPYC).", "optB88-vdW single point on a slab in our DFT code, with a search for lower electronic states, 2 runs (64 to 69 atoms): 73 to 166 s each on 16 vCPUs (AMD EPYC, Intel Xeon).", "RPBE single point on a slab in our DFT code, with a search for lower electronic states, 2 runs (64 to 69 atoms): 50 to 64 s each on 16 vCPUs (AMD EPYC).", "searches for saddles and their ends with a learned potential, and not DFT (69 atoms): 24 s on one shared H100.", "rev-vdW-DF2 force constants of an adsorbate by finite differences in our DFT code (69 atoms): 398 s on 16 vCPUs (AMD EPYC)."]}